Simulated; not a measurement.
{"formula": "La3PSe2", "space_group": "C2/c", "property": "Bader charges", "method": {"name": "r²SCAN+rVV10, with Bader's analysis of the density", "program": "our DFT code", "known_error": "In our tests on over 100 crystals, our DFT code's and VASP's mean charges of an element differed by 0.01 e in the median, and by about 0.3 e at most, in perchlorates, where our DFT code's match a calculation with all the electrons."}, "notes": ["A Bader charge is not an oxidation state: in a salt it's usually smaller, and in an alloy it also counts how the atoms share the space.", "Our own script averages the atoms' charges, and gives any maximum of the density on a bond between two like atoms of a non-metal or metalloid to those atoms.", "Electrons between the atoms, as in an electride, count as an atom's unless the density has a maximum there."], "structure": {"cell": {"a": 7.451, "b": 12.861, "c": 7.419, "beta": 109.53}, "sites": [["La", "4c", 0.25, 0.25, 0], ["La", "8f", 0.2351, 0.0786, 0.4998], ["P", "4e", 0, 0.9145, 0.25], ["Se", "4e", 0, 0.2527, 0.25], ["Se", "4e", 0, 0.5831, 0.25]], "relaxed_in": "r²SCAN+rVV10", "starting_structure": "a calculated one from the Alexandria database"}, "values": {"mean_charges_e": {"La": 1.6, "P": -1.89, "Se": -1.46}, "mean_basin_volumes_Å3": {"La": 23.0, "P": 32.6, "Se": 32.9}}, "ground_state": {"method": "r²SCAN+rVV10", "program": "our DFT code", "energy_above_hull_meV_per_atom": 6, "magnetic_order": "none"}, "notes_on_the_results": {"notes": ["The remaining notes are on the crystal's structure and ground state.", "The crystal lies 6 meV per atom above another structure of this formula, one built by analogy with a form of La₃PTe₂, in space group C2/m."]}, "run_times": {"this_property": ["Our DFT code, r²SCAN+rVV10 single point with Bader charges (12 atoms, 288 k-points): 20 s on 16 vCPUs (AMD EPYC)."]}}